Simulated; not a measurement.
{"formula": "MoCo", "space_group": "R-3m", "property": "relaxed structure and formation energy", "method": {"name": "r²SCAN", "program": "dft", "known_error": "On magnetic metals in our tests, it missed measured formation enthalpies by 0.08 eV per atom and volumes by 2% on average. Its competing phases and elements may have used any of our builds. Put on one zero, their energies agreed within 0.13 meV per atom in nine of ten, but about one magnetic run in fifty ended in another state."}, "notes": ["A learned potential took the relaxation's first steps, and DFT finished it. No distortion of lower symmetry was looked for, except any that an order of spins or orbitals brings, so the crystal may be unstable against one.", "The hull is built from a list of measured and predicted phases of these elements, in the same method. Most of those were relaxed by a learned potential and then loosely by DFT, which in a few left the potential's cell as it was.", "In our tests the cohesive energies of 22 transition metals missed by 0.4 eV per atom on average, and a compound carries its elements' errors in proportion.", "The states at the Fermi level are averaged over about 0.1 eV.", "A label such as Mo1 counts that element's sites, in the structure's order.", "The formation energy is relative to bcc Mo and ferromagnetic fcc Co (lower in r²SCAN than its usual form).", "The relaxed crystal is itself among the listed phases, one from the Materials Project.", "r²SCAN puts the magnetic metals Cr, Fe and Co too low in energy beside many of their compounds, so one that has been made can seem unstable, most of all where that element is among its competing phases. In our tests, the formation energies of CoSb, Co₂P, Zr₂Co, HfCo₂, FeGe, FeSi and Cr₃Si lay about 0.1 to 0.2 eV per atom above measured ones, but those of Pt's alloys with Cr or Fe (CrPt₃, FePt, FePt₃ and Fe₃Pt) lay about as far below.", "r²SCAN can give a metal moments that are too large, or that the real one lacks, and can choose the wrong order."], "caution": "Some of these results are doubtful; see the notes after them.", "values": {"formation_energy_eV_per_atom": 0.097, "energy_above_hull_meV_per_atom": 97, "cohesive_energy_eV_per_atom": 5.08, "band_gap_eV": 0.0, "states_at_fermi_level_per_eV_per_atom": 0.89, "unenhanced_sommerfeld_coefficient_mJ_per_K2_per_mol_of_atoms": 2.1, "density_g_per_cm3": 9.9, "volume_Å3_per_atom": 12.99, "magnetic_order": "ferrimagnetic", "kind_of_order_is_decided_in_this_method": false, "net_moment_μB_per_formula_unit": 1.15, "dimensions_of_bonding": 3, "is_polar": false, "nearest_neighbours_Å": {"Co–Co": 2.35, "Mo–Mo": 2.43, "Mo–Co": 2.47}, "neighbours": {"Mo1": "6 Co at 2.47 Å and 6 Mo at 2.78 Å [icosahedron]", "Mo2 and Mo7": "6 Co at 2.65 to 2.71 Å and 9 Mo at 2.76 to 3.03 Å", "Mo3": "4 Mo (1 at 2.66 and 3 at 2.86 Å) and 12 Co (3 at 2.68, 3 at 2.78 and 6 at 2.85 Å)", "Mo4": "8 Mo (2 at 2.43 to 2.66 and 6 at 3.00 to 3.02 Å) and 6 Co at 2.63 Å", "Mo5": "8 Mo at 2.43 to 3.03 Å and 6 Co at 2.61 Å", "Mo6": "7 Mo (1 at 2.70, 3 at 2.78 and 3 at 2.86 Å) and 9 Co (3 at 2.77 and 6 at 2.90 Å)", "Co1": "6 Co at 2.38 Å and 6 Mo at 2.78 Å [icosahedron]", "Co2": "4 Co (2 at 2.35 and 2 at 2.43 Å) and 8 Mo at 2.47 to 2.90 Å [icosahedron]", "Co3": "5 Co (2 at 2.37, 1 at 2.38 and 2 at 2.41 Å) and 7 Mo at 2.63 to 2.85 Å [icosahedron]"}, "lowest_mixture_of_other_formulas": [{"formula": "Co", "share_of_atoms": 0.5}, {"formula": "Mo", "share_of_atoms": 0.5}], "energy_above_that_mixture_meV_per_atom": 97}, "structure": {"cell": {"a": 4.778, "c": 51.274}, "sites": [["Mo", "3a", 0, 0, 0], ["Mo", "6c", 0, 0, 0.0834], ["Mo", "6c", 0, 0, 0.1739], ["Mo", "6c", 0, 0, 0.2259], ["Mo", "6c", 0, 0, 0.2733], ["Mo", "6c", 0, 0, 0.3259], ["Mo", "6c", 0, 0, 0.4177], ["Co", "3b", 0, 0, 0.5], ["Co", "18h", 0.1639, 0.8361, 0.627], ["Co", "18h", 0.165, 0.835, 0.1291]], "relaxed_in": "r²SCAN", "before_relaxation": {"source": "a calculated one from the Materials Project", "space_group": "R-3m", "cell": {"a": 4.777, "c": 51.423}, "sites": [["Mo", "3a", 0, 0, 0], ["Mo", "6c", 0, 0, 0.0833], ["Mo", "6c", 0, 0, 0.1735], ["Mo", "6c", 0, 0, 0.225], ["Mo", "6c", 0, 0, 0.274], ["Mo", "6c", 0, 0, 0.3262], ["Mo", "6c", 0, 0, 0.4182], ["Co", "3b", 0, 0, 0.5], ["Co", "18h", 0.1635, 0.8365, 0.6271], ["Co", "18h", 0.1662, 0.8338, 0.1284]]}}, "notes_on_the_results": {"notes": ["Learned potentials relaxed some other structures of this formula and put them higher, and DFT didn't calculate them. The nearest are in space groups Pmma, Pm-3m and P-6m2, and are estimated to lie about 90, 120 and 275 meV per atom higher.", "The magnetic order is undecided, since the lowest states are too close to rank with confidence.", "In its magnetic order, a distortion strains the crystal by up to 1.3% and shifts atoms by up to 0.01 Å, which is averaged out in the structure that is given."]}, "run_times": {"relaxation_and_ground_state": ["The learned potential PET-OMat, first guess at the structure, which DFT may not use (26 atoms): 8 s on 4 vCPUs (Intel Xeon).", "r²SCAN single point, 13 runs: from 34 s (26 atoms, 128 k-points, light settings) to 5.0 min (26 atoms, 128 k-points, spin-polarised, light settings) on 4 vCPUs, summing to 38 min.", "r²SCAN single point, 51 runs (spin-polarised): from 13 s (26 atoms, 128 k-points, light settings) to 5.8 min (26 atoms, 308 k-points) on 16 vCPUs, summing to 61 min.", "r²SCAN single point, 12 runs (spin-polarised): from 4 s (26 atoms, 128 k-points, light settings) to 7 s (52 atoms, 64 k-points, light settings) on one H100 GPU, summing to 63 s.", "r²SCAN relaxation, 5 runs (26 atoms, 128 k-points, spin-polarised): from 74 s to 2.4 min (both of those: 8 steps) on 16 vCPUs (AMD EPYC), summing to 8.9 min.", "r²SCAN relaxation, 3 runs (26 atoms, 128 k-points, spin-polarised): from 10 s (7 steps) to 14 s (6 steps) on one H100 GPU, summing to 34 s.", "r²SCAN relaxation (26 atoms, 128 k-points, spin-polarised, 5 steps): 3.9 min on 4 vCPUs (Intel Xeon Platinum 8175M).", "r²SCAN single point, 5 runs (26 atoms, 128 k-points, spin-polarised, light settings): 2.1 to 4.7 min each on 16 vCPUs (AMD EPYC), summing to 16 min.", "r²SCAN single point, 2 runs (26 atoms, 128 k-points, spin-polarised, light settings): 64 to 65 min each on 4 vCPUs (Intel Xeon 6975P-C).", "r²SCAN single point, 3 runs (26 atoms, 128 k-points, spin-polarised, light settings): 4.3 to 10 min each on 32 vCPUs (AMD EPYC), summing to 24 min.", "r²SCAN single point, 8 runs (spin-polarised, light settings): from 12 s (26 atoms, 128 k-points) to 2.6 min (52 atoms, 64 k-points) on one H100 GPU, summing to 11 min.", "r²SCAN single point, with its SCF unconverged, 6 runs (26 atoms, 128 k-points, spin-polarised, light settings): 3.0 to 13 min each on 16 vCPUs, summing to 42 min.", "r²SCAN single point, with its SCF unconverged (26 atoms, 128 k-points, spin-polarised, light settings): 19 min on 4 vCPUs (Intel Xeon 6975P-C).", "r²SCAN relaxation, with its SCF unconverged (26 atoms, 128 k-points, spin-polarised): 37 s on one H100 GPU.", "r²SCAN relaxation (26 atoms, 128 k-points, spin-polarised, 7 steps): 52 min on 32 vCPUs (AMD EPYC).", "r²SCAN single point with band energies (26 atoms, 288 k-points, bands at 204 k-points, spin-polarised): 1.9 min on 16 vCPUs (AMD EPYC).", "Together these used 88 vCPU-hours and 14 min of an H100."]}}